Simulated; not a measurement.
{"series": "The Σ3 (441)/(225)[1-10] asymmetric tilt boundary in fcc crystals", "what_changes": "the crystal", "about": "These values are gathered from the members' own records, and the series may have further members that aren't given here. A pair of members is compared in the methods that have both. The methods disagree on it if two put it in opposite orders, each by more than any stated margin, and it's otherwise too close to tell if one is within that margin. Signs are counted likewise. A percentage is null where the mean size is within the margin. Agreement between methods doesn't show that they're right.", "quantities": [{"quantity": "the boundary's energy, in J/m²", "methods_and_checks": [{"for": ["Ag", "Al", "Au", "Ir", "Rh"], "about": "DFT at 0 K in the DFT code, on the lowest form that a search with potentials found, but for any that was set aside. r²SCAN relaxed it, and PBEsol and RPBE are single points, scaled to their own bulk volumes. The parted faces keep the boundary's repeat, with no larger reconstruction, and may keep part of the boundary. This sort missed its lab check, of clean boundaries in metals. The median of three of our higher-energy boundaries stood for a polycrystal. The energies were measured hot, and ours are at 0 K. Works of separation are unchecked."}, {"for": ["Pd", "Pt"], "about": "DFT at 0 K in the DFT code, on the lowest form that a search with potentials found, but for any that was set aside. The parted faces keep the boundary's repeat, with no larger reconstruction, and may keep part of the boundary. This sort missed its lab check, of clean boundaries in metals. The median of three of our higher-energy boundaries stood for a polycrystal. The energies were measured hot, and ours are at 0 K. Works of separation are unchecked."}], "members": [{"member": "Ag", "r²SCAN": 0.212, "PBEsol": 0.252, "RPBE": 0.17}, {"member": "Al", "r²SCAN": 0.287, "PBEsol": 0.234, "RPBE": 0.208}, {"member": "Au", "r²SCAN": 0.153, "PBEsol": 0.209, "RPBE": 0.126}, {"member": "Ir", "r²SCAN": 0.932, "PBEsol": 0.984, "RPBE": 0.839}, {"member": "Pd"}, {"member": "Pt"}, {"member": "Rh", "r²SCAN": 0.733, "PBEsol": 0.793, "RPBE": 0.649}]}, {"quantity": "the work of separation, in J/m²", "methods_and_checks": [{"for": ["Ag", "Al", "Au", "Ir", "Rh"], "about": "DFT at 0 K in the DFT code, on the lowest form that a search with potentials found, but for any that was set aside. r²SCAN relaxed it, and PBEsol and RPBE are single points, scaled to their own bulk volumes. The parted faces keep the boundary's repeat, with no larger reconstruction, and may keep part of the boundary. This sort missed its lab check, of clean boundaries in metals. The median of three of our higher-energy boundaries stood for a polycrystal. The energies were measured hot, and ours are at 0 K. Works of separation are unchecked."}, {"for": ["Pd", "Pt"], "about": "DFT at 0 K in the DFT code, on the lowest form that a search with potentials found, but for any that was set aside. The parted faces keep the boundary's repeat, with no larger reconstruction, and may keep part of the boundary. This sort missed its lab check, of clean boundaries in metals. The median of three of our higher-energy boundaries stood for a polycrystal. The energies were measured hot, and ours are at 0 K. Works of separation are unchecked."}], "members": [{"member": "Ag", "r²SCAN": 1.91, "PBEsol": 2.1, "RPBE": 1.14}, {"member": "Al", "r²SCAN": 1.92, "PBEsol": 2.03, "RPBE": 1.56}, {"member": "Au", "r²SCAN": 1.89, "PBEsol": 2.14, "RPBE": 1.13}, {"member": "Ir", "r²SCAN": 5.2, "PBEsol": 5.57, "RPBE": 4.28}, {"member": "Pd"}, {"member": "Pt"}, {"member": "Rh", "r²SCAN": 4.54, "PBEsol": 4.96, "RPBE": 3.64}]}, {"quantity": "the excess volume, in Å³/Å²", "methods_and_checks": [{"for": ["Ag", "Al", "Au", "Ir", "Rh"], "about": "DFT at 0 K in the DFT code, on the lowest form that a search with potentials found, but for any that was set aside. r²SCAN relaxed it, and PBEsol and RPBE are single points, scaled to their own bulk volumes. The parted faces keep the boundary's repeat, with no larger reconstruction, and may keep part of the boundary. This sort missed its lab check, of clean boundaries in metals. The median of three of our higher-energy boundaries stood for a polycrystal. The energies were measured hot, and ours are at 0 K. Works of separation are unchecked."}, {"for": ["Pd", "Pt"], "about": "DFT at 0 K in the DFT code, on the lowest form that a search with potentials found, but for any that was set aside. The parted faces keep the boundary's repeat, with no larger reconstruction, and may keep part of the boundary. This sort missed its lab check, of clean boundaries in metals. The median of three of our higher-energy boundaries stood for a polycrystal. The energies were measured hot, and ours are at 0 K. Works of separation are unchecked."}], "members": [{"member": "Ag", "r²SCAN": 0.13}, {"member": "Al", "r²SCAN": 0.21}, {"member": "Au", "r²SCAN": 0.15}, {"member": "Ir", "r²SCAN": 0.18}, {"member": "Pd"}, {"member": "Pt"}, {"member": "Rh", "r²SCAN": 0.16}]}]}